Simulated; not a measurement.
{"property": "capture of carriers at a defect's level", "host": "Hf₀.₅Zr₀.₅O₂ in hafnia's polar orthorhombic form, with Hf and Zr in alternate (001) planes", "formula": "HfZrO4", "space_group": "Pc", "defect": "La on a site of Hf next to Mg on a site of Hf", "symbol": "La_Hf–Mg_Hf", "level": "(-2/-3)", "series": ["Capture at the levels of La_Hf–Mg_Hf in Hf₀.₅Zr₀.₅O₂ in hafnia's polar orthorhombic form, with Hf and Zr in alternate (001) planes", "Capture at the (-2/-3) level of La_Hf in Hf₀.₅Zr₀.₅O₂ in hafnia's polar orthorhombic form, with Hf and Zr in alternate (001) planes, alone and with a neighbouring defect", "Capture at the (-2/-3) level of Mg_Hf in Hf₀.₅Zr₀.₅O₂ in hafnia's polar orthorhombic form, with Hf and Zr in alternate (001) planes, alone and with a neighbouring defect"], "method": "Every value is calculated by DFT, and not measured, in our plane-wave PAW DFT code. Each is under its method's name: the screened hybrid HSE06; DD-r²SCAN, which is r²SCAN with a share of 1/ε∞ = 0.205 of unscreened exact exchange; the middle-range hybrid HISS; or plain r²SCAN, whose gap is too narrow. The cell has 144 sites, on r²SCAN's lattice, with one mean-value k-point and smooth cutoffs centred on 510 eV (HSE06 and HISS) and 540 eV (DD-r²SCAN and r²SCAN). Each charge's start came from a search of many sites, shapes and spins in r²SCAN and HSE06, on an earlier build. HSE06 relaxed those starts. To find two states that a downhill path joins, one charge's structure is then given the other charge and relaxed. Each method relaxed both states at those spins, and followed each along the line through the minima, with closed shells kept unpolarised. Lower electronic states were searched for at both minima's structures, and not at the other points. The points take a looser SCF tolerance than the default, which moved a test's energy by under 0.2 meV. Where the carrier leaves its orbital on the defect, the difference of the two curves is extended as a straight line. Levels have Kumagai and Oba's correction (Phys. Rev. B 89, 195205), and count from that method's own band edges. The ions beyond the cell are added, as a second vibration that a point charge displaces, to the relaxation energies, Huang–Rhys factors, light, barriers and cross-sections. Cross-sections follow Alkauskas, Yan and Van de Walle (Phys. Rev. B 90, 075202), on each method's anharmonic curves. All take HSE06's electron–phonon coupling with the bands within 26 meV of the edge, uncorrected for the cell's charge, and a point charge's Sommerfeld factor at HSE06's harmonic mean mass. That analysis is by our own code. There is no spin–orbit coupling, dispersion term, vibrational entropy or narrowing of the gap by vibrations.", "lab_check": {"result": "This kind missed most of the marks that were set before it was compared with measurements. Only its levels passed. The figures are HSE06's, mostly for Si, Ge and GaN, and no gate oxide or silicon nitride was checked.", "levels": "Passed in HSE06 and DD-r²SCAN, and missed in the other two. 55 of 57 were found, and missed by 0.13 eV on average (10% of the gap), and by up to 0.67. DD-r²SCAN's missed by 0.13, HISS's by 0.18 and r²SCAN's by 0.28. Differences within a host missed by 0.14 eV, which is 90% of their mean size, though those over 0.2 eV had the right sign in 93% of pairs. The only three in oxides (Ga₂O₃ and ZnO) were all about 0.4 eV too shallow (34 to 71% of their depth). HSE06's gaps of GaN and AlN are 8% too narrow, and the other hybrids' 5 to 16% too wide. Oxides' gaps may be further off.", "relaxation_energies": "Missed. 20 were too large by 0.17 eV on average (53% of the measured mean), as an offset and not a factor, and the other hybrids' were larger still. In GaN about 0.07 eV of that comes from how the measured ones are defined. Changes within a host were good to 28%, and those over 0.1 eV had the right sign in 96% of pairs. Ten phonon energies were 37% too low, largely as they leave out the ions beyond the cell.", "light": "Missed. All 16 energies were too low, by 0.45 eV on average (17%; DD-r²SCAN's missed by 12% and HISS's by 11%) and by up to 1.3 in ZnO, though changes over 0.2 eV within a host all had the right sign. Ten widths in GaN were within 11% on average, but their order was unreliable.", "cross_sections": "Missed badly. 30 of 44 got a value. The 16 that release under three times their relaxation energy were off by a median factor of 10, and by up to 10⁵. The other 14 were off by a median factor of about 6,000, and by up to 10¹⁰ or more, nearly all too low, as were all 7 at attractive centres.", "barriers": "Missed. The cross-sections' own had a value for only 11, which missed by 0.02 eV on average, or as much as their size. Of the 16 classical barriers on the curves, 8 were under 0.1 eV, and the rest were 0.12 to 2.3 eV. So a high barrier or a small cross-section here doesn't show that the real capture is slow."}, "known_error": "A random sample, of 69 levels of 25 defects, was repeated in HSE06 in a cell about twice as large, at one k-point. In gaps over 2 eV the levels moved by 0.3% of the gap on average, the relaxation energies by 1.5% of their mean and the barriers by 5% of theirs. In narrower gaps those were 1.3%, 7% and 27%, the last mostly in a few cases. Cross-sections typically moved under twofold, but at worst by over 10⁵ (in Ge). By the later, fuller set of those repeats, about one in nine distances between the minima, and one in seven Huang–Rhys factors, moved by 10% or more. Searching 26 crossings in all coordinates changed their barriers by about 20% of their mean, and lowered 5 by over 0.1 eV. In a small cell, VASP's HSE06 repeated 172 sums of the two relaxation energies to 0.3% of their mean in the wider gaps, and to 0.5% in the narrower. In one more it ended in another electronic state, and was 55% higher. A barrier that rests on an extended curve is rough. Searching 61 defects again, with three times the random moves, found a lower state at 7 of their 183 stable charges (4%).", "definitions": "Q is the mass-weighted distance along the straight line from the higher charge's minimum (x = 0) to the lower's (x = 1). A charge's relaxation energy is its energy at the other's structure above its own minimum. Its phonon energy is from the cell's curvature along Q about that minimum, and its Huang–Rhys factor counts the phonons in its relaxation. A barrier on the curves is the least classical energy at which the two states meet, with the carrier at its band's edge. Tunnelling or a crossing off the line can make a real activation energy far lower, and a repulsive centre's field adds to it. Marcus's is (released − λ)²/4λ, for the mean relaxation energy λ, where the two are within twofold. A capture is inverted if it releases more than the final charge's relaxation energy. Light's energies are vertical ones, between the level and that band's edge. They're given where they lie in the gap and both charges keep the carrier on the defect, and don't show that it glows. A width is at half height, for a Gaussian. It takes one vibration along the line for all those in the cell, and so is narrower than they would give wherever soft and stiff ones both take part. A cross-section is for direct capture by many phonons alone, into one final structure, and is the coefficient over √(3kT/m), with the density-of-states mass. It leaves out capture through excited or hydrogen-like states, other vibrations, Auger capture and light, so a real one can be far larger. The carrier is taken to be in its band, though many oxides trap holes by themselves. A host's atom between the sites, with an empty site beside it, has sometimes just swung aside by about 1 Å, with its bonds whole. A small v is a vacancy.", "notes_with_values_in_HSE06_unless_they_name_another_method": ["In this host HSE06 traps a hole with no defect, about 0.35 eV from its band's edge. So a defect binds one only by as much as its level is deeper than that.", "Some of these results are doubtful; see the notes after them."], "band_gap_eV": {"HSE06": 5.62, "DD-r²SCAN": 6.33, "HISS": 6.49, "r²SCAN": 4.47}, "level_above_valence_band_eV": {"HSE06": 1.46, "DD-r²SCAN": 1.83, "HISS": 1.94, "r²SCAN": 0.81}, "distance_between_the_minima_u½Å": {"HSE06": 2.6, "DD-r²SCAN": 2.6, "HISS": 2.63, "r²SCAN": 2.44}, "longest_move_of_an_atom_Å": {"HSE06": 0.28, "DD-r²SCAN": 0.28, "HISS": 0.29, "r²SCAN": 0.25}, "part_of_each_relaxation_energy_from_ions_beyond_the_cell_eV": 0.29, "states": [{"charge": -2, "net_spin_μB": 1, "structure_in_HSE06": "One Mg lies on a 7-fold site of Hf, with 7 O at 2.01 to 2.54 Å. One La lies on a 7-fold site of Hf, with 8 O at 2.30 to 2.93 Å. Those two atoms are 3.58 Å apart.", "relaxation_is_a_rough_one_from_an_extended_curve_in": "r²SCAN", "relaxation_energy_eV": {"HSE06": 1.22, "DD-r²SCAN": 1.3, "HISS": 1.47, "r²SCAN": 0.87}, "phonon_energy_meV": {"HSE06": 39, "DD-r²SCAN": 40, "HISS": 42, "r²SCAN": 35}, "Huang_Rhys_factor": {"HSE06": 27.0, "DD-r²SCAN": 29.0, "HISS": 32.0, "r²SCAN": 20.0}}, {"charge": -3, "net_spin_μB": 0, "structure_in_HSE06": "One Mg lies on a 7-fold site of Hf, with 6 O at 2.03 to 2.41 Å. One La lies on a 7-fold site of Hf, with 8 O at 2.22 to 2.96 Å. Those two atoms are 3.56 Å apart.", "relaxation_energy_eV": {"HSE06": 1.65, "DD-r²SCAN": 1.7, "HISS": 1.81, "r²SCAN": 1.41}, "phonon_energy_meV": {"HSE06": 39, "DD-r²SCAN": 40, "HISS": 41, "r²SCAN": 38}, "Huang_Rhys_factor": {"HSE06": 38.0, "DD-r²SCAN": 39.0, "HISS": 41.0, "r²SCAN": 33.0}}], "electron_capture": {"reaction": "La_Hf–Mg_Hf(-2) + e⁻ → La_Hf–Mg_Hf(-3)", "centre": "repulsive", "energy_released_eV": {"HSE06": 4.16, "DD-r²SCAN": 4.5, "HISS": 4.56, "r²SCAN": 3.65}, "Marcus's_barrier_eV": {"HSE06": 1.29, "DD-r²SCAN": 1.5, "HISS": 1.3, "r²SCAN": 1.39}, "emitted_light_eV": {"HSE06": 2.51, "DD-r²SCAN": 2.8, "HISS": 2.75, "r²SCAN": 2.24}, "its_width_at_0_K_eV": {"HSE06": 0.7, "DD-r²SCAN": 0.71, "HISS": 0.74, "r²SCAN": 0.66}, "absorbed_light_that_frees_the_carrier_eV": {"HSE06": 5.38, "DD-r²SCAN": 5.8, "HISS": 6.03}, "direct_multiphonon_cross_section_at_300_K_cm²": {"HSE06": "under 1e-24", "DD-r²SCAN": "under 1e-24", "HISS": "under 1e-24", "r²SCAN": "under 1e-24"}, "in_HSE06": {"coupling_eV_per_u½Å": 0.02, "coupling_taken_at": "La_Hf–Mg_Hf(-3)", "Sommerfeld_factor_at_300_K": 0.0004}}, "hole_capture": {"reaction": "La_Hf–Mg_Hf(-3) + h⁺ → La_Hf–Mg_Hf(-2)", "centre": "attractive", "energy_released_eV": {"HSE06": 1.46, "DD-r²SCAN": 1.83, "HISS": 1.94, "r²SCAN": 0.81}, "barrier_rests_on_an_extended_curve_in": "HSE06, DD-r²SCAN, HISS and r²SCAN", "barrier_on_the_curves_eV": {"HSE06": 0.02, "DD-r²SCAN": 0.09, "HISS": 0.05, "r²SCAN": 0.0}, "Marcus's_barrier_eV": {"HSE06": 0.0, "DD-r²SCAN": 0.02, "HISS": 0.01, "r²SCAN": 0.02}, "emitted_light_eV": {"HSE06": 0.24, "DD-r²SCAN": 0.53, "HISS": 0.47}, "absorbed_light_that_frees_the_carrier_eV": {"HSE06": 3.11, "DD-r²SCAN": 3.53, "HISS": 3.75, "r²SCAN": 2.22}, "doubts_on_the_cross_section": "A value over 1.7e-14 cm² passes what s-wave scattering allows at 300 K, so it only shows that the capture is very fast.", "direct_multiphonon_cross_section_at_300_K_cm²": {"HSE06": 1.8e-12, "DD-r²SCAN": 3.6e-13, "HISS": 7.7e-13, "r²SCAN": 2.6e-12}, "its_range_among_the_hybrids_in_decades": 0.7, "in_HSE06": {"coupling_eV_per_u½Å": 0.066, "coupling_taken_at": "La_Hf–Mg_Hf(-2)", "Sommerfeld_factor_at_300_K": 27.0, "coefficient_at_300_K_cm³_per_s": 1.4e-05, "cross_section_cm²": {"150 K": 3.4e-12, "450 K": 1.3e-12}, "its_activation_energy_near_300_K_eV": -0.02}}, "agreement_between_methods": {"the_level_lies": {"in the gap's lower half": "HSE06, DD-r²SCAN, HISS and r²SCAN"}, "the_lower_barrier_on_the_curves_is": {"the hole's": "HSE06, DD-r²SCAN, HISS and r²SCAN"}, "the_electron's_capture_is": {"inverted": "HSE06, DD-r²SCAN, HISS and r²SCAN"}, "the_hole's_capture_is": {"inverted": "HSE06, DD-r²SCAN and HISS", "not inverted": "r²SCAN"}, "range_of_λ_among_the_hybrids_as_percent_of_its_mean": 13}, "atoms_in_HSE06": {"orbital_that_takes_the_carrier": "By Löwdin's projections at x = 0.5 and one k-point, which can make like atoms differ, it has 42% on O3 (mostly p), 34% on O13 (mostly p) and 6% on La1 (mostly d), and 3% on the half of the atoms that is furthest from the defect.", "bonds_and_near_distances_that_change_most_Å_from_-2_to_-3": ["O3–O13 2.10 → 2.50", "O15–Zr2 2.202 → 2.343", "Zr1–O13 2.141 → 2.014", "Zr2–O3 2.072 → 1.948", "O3–La1 2.329 → 2.221", "O13–Mg1 2.541 → 2.639", "O7–Mg1 2.356 → 2.272"], "columns": "atom | place at x = 0, in Å from the defect's middle | move to x = 1, in Å | moments at x = 0 and 1, in μB | Bader charges likewise", "nearest_atoms": ["Mg1 | -1.32 1.21 0.07 | 0.09 0.01 -0.04 | 0.00 0.00 | 1.77 1.77", "La1 | 1.32 -1.21 -0.07 | 0.02 -0.04 0.00 | 0.05 0.00 | 2.19 2.17", "O1 | -2.60 2.29 1.19 | 0.02 -0.01 -0.02 | 0.00 0.00 | -1.43 -1.42", "O2 | -2.05 -0.46 -0.83 | -0.04 0.01 0.00 | 0.00 0.00 | -1.42 -1.41", "O3 | 0.44 0.79 -0.87 | -0.04 -0.25 -0.11 | 0.50 0.00 | -1.08 -1.39", "O4 | -0.53 0.18 1.73 | 0.01 0.00 0.01 | 0.00 0.00 | -1.41 -1.41", "O5 | -0.02 -2.53 1.26 | -0.01 -0.02 0.02 | 0.00 0.00 | -1.37 -1.37", "O6 | 3.33 -0.31 -0.90 | 0.02 -0.01 -0.01 | 0.00 0.00 | -1.37 -1.37", "O7 | 0.08 2.72 1.23 | 0.00 -0.04 -0.05 | 0.00 0.00 | -1.40 -1.41", "O8 | 2.09 -0.33 1.98 | 0.01 -0.01 0.01 | 0.00 0.00 | -1.35 -1.35", "O9 | -2.79 2.35 -1.39 | 0.01 0.01 -0.01 | 0.00 0.00 | -1.39 -1.39", "O10 | -0.22 -2.51 -1.43 | -0.02 -0.03 0.00 | 0.00 0.00 | -1.39 -1.38", "O11 | 2.61 -2.85 -1.41 | 0.01 -0.02 -0.01 | 0.00 0.00 | -1.39 -1.39", "O12 | 2.75 -2.78 1.23 | 0.03 -0.04 0.02 | 0.01 0.00 | -1.37 -1.38", "O13 | 0.02 2.77 -1.42 | 0.02 0.19 -0.07 | 0.39 0.00 | -1.14 -1.37", "Zr1 | -1.53 3.64 -2.62 | 0.04 0.00 0.01 | 0.02 0.00 | 2.74 2.72", "Zr2 | 1.15 1.36 -2.73 | -0.08 -0.03 0.11 | 0.00 0.00 | 2.71 2.71", "O14 | 0.60 5.33 -0.78 | 0.04 0.10 0.06 | 0.02 0.00 | -1.38 -1.38", "O15 | 2.74 2.29 -3.95 | 0.01 0.02 0.01 | 0.00 0.00 | -1.40 -1.40"]}, "curves_in_HSE06": {"columns": "x | Q in u½Å | the cell's energy in eV above its own minimum, of La_Hf–Mg_Hf(-2) | of La_Hf–Mg_Hf(-3). Brackets mark a point that the curve leaves out, as one charge's electrons are changing their state there or before it, and a dash one that wasn't obtained.", "points": ["-1.29 | -3.35 | 2.609 | (7.467)", "-0.98 | -2.54 | 1.422 | 5.766", "-0.67 | -1.73 | 0.623 | 4.041", "-0.35 | -0.91 | 0.162 | 2.581", "0.00 | 0.00 | 0.000 | 1.368", "0.25 | 0.65 | 0.073 | 0.751", "0.50 | 1.30 | 0.277 | 0.326", "0.75 | 1.95 | 0.581 | 0.080", "1.00 | 2.60 | 0.933 | 0.000", "1.33 | 3.46 | (1.275) | 0.132", "1.71 | 4.44 | – | 0.588", "2.10 | 5.47 | – | 1.386", "2.53 | 6.58 | – | 2.584"]}, "host_crystal": {"primitive_cell_Å": ["0.0000 5.0511 0.0000", "-0.0077 0.0000 5.0781", "5.2654 0.0000 -0.0080"], "supercell_matrix": [[-2, 1, -1], [1, -2, -1], [-1, -2, 1]], "nearest_image_Å": 12.5, "means_over_directions_in_r²SCAN": {"optical_permittivity": 4.88, "static_permittivity": 23.6, "mean_longitudinal_optical_phonon_meV": 83}, "masses_of_one_band_and_valley_in_HSE06": {"electron": {"density_of_states": 1.8, "harmonic_mean": 1.8}, "hole": {"density_of_states": 2.5, "harmonic_mean": 1.7}}}, "notes_on_the_results": {"notes_with_values_in_HSE06_unless_they_name_another_method": ["La_Hf–Mg_Hf(-2) is never the lowest charge (a negative U), by at least 0.27 eV: -1 and -3 are equal at 1.73 eV from the valence band's edge.", "In the search for starts this pair at -3 lay above its separated parts at every Fermi level, so there it isn't bound, and would last only while they can't move."]}, "run_times": ["HSE06 relaxation and search for lower electronic states in our DFT code, 3 runs (144 atoms): 28 to 34 s each on one H100.", "HSE06 in our DFT code: both charges' relaxations, the points of both curves, and the searches for lower electronic states (144 atoms): 241 s on one H100.", "HSE06 relaxation of the perfect supercell, and band edges in the primitive cell, in our DFT code (144 atoms): 24 s on one H200.", "HSE06 electron–phonon couplings with the band edges in our DFT code (144 atoms): 143 s on one H100.", "DD-r²SCAN in our DFT code: both charges' relaxations, the points of both curves, and the searches for lower electronic states (144 atoms): 256 s on one H100.", "DD-r²SCAN relaxation of the perfect supercell, and band edges in the primitive cell, in our DFT code (144 atoms): 24 s on one H200.", "HISS in our DFT code: both charges' relaxations, the points of both curves, and the searches for lower electronic states (144 atoms): 317 s on one H100.", "HISS relaxation of the perfect supercell, and band edges in the primitive cell, in our DFT code (144 atoms): 34 s on one H200.", "r²SCAN in our DFT code: both charges' relaxations, the points of both curves, and the searches for lower electronic states (144 atoms): 919 s on 32 vCPUs (Intel Xeon 6975P-C).", "r²SCAN relaxation of the perfect supercell, and band edges in the primitive cell, in our DFT code (144 atoms): 17 s on 32 vCPUs (AMD EPYC)."]}